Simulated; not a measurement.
{"formula": "CsMoO2(PO4)", "space_group": "Fddd", "property": "spin–orbit splittings at the band edges", "method": {"name": "r²SCAN with spin–orbit coupling", "program": "dft", "known_error": "In our tests on 11 semiconductors with no atom heavier than tellurium, r²SCAN's split-off energies were typically 5% under the measured ones (in Carrier and Wei, arXiv:cond-mat/0403409), while its gaps are usually too narrow, and its spin splittings have had only one test against measurement (Sakano et al., arXiv:1205.3005)."}, "notes": ["The bands, and so the gap, were made self-consistent with spin–orbit coupling, with no atom moved.", "The crystal has an inversion, which with time reversal keeps every level twofold, so no band's spins are split.", "Coordinates of k are in the reciprocal axes of the conventional cell.", "The remaining notes are on the crystal's structure and ground state.", "In a wide-gap oxide of Ti, V, Nb, Ta, Mo or W, the gap in r²SCAN is typically 0 to 15% below the measured edge of absorption, by our tests."], "values": {"r²SCAN_gap_without_the_coupling_eV": 3.12, "r²SCAN_gap_with_the_coupling_eV": 3.12, "valence_top_at": "Γ", "conduction_bottom_at": "near k = (0.86, 0.03, 0.03)", "valence_spin_splitting_meV": 0, "valence_spin_splitting_coefficient_α_eV_Å": 0, "conduction_spin_splitting_meV": 0, "conduction_spin_splitting_coefficient_α_eV_Å": 0}, "structure": {"origin_choice": 2, "cell": {"a": 11.006, "b": 12.787, "c": 16.161}, "sites": [["Cs", "16e", 0.317, 0.125, 0.125], ["Mo", "16f", 0.125, 0.4077, 0.125], ["P", "16g", 0.125, 0.125, 0.4954], ["O", "32h", 0.0297, 0.073, 0.4373], ["O", "32h", 0.0656, 0.0393, 0.7032], ["O", "32h", 0.0619, 0.3232, 0.194]], "relaxed_in": "r²SCAN", "starting_structure": "a measured one from the Crystallography Open Database"}, "ground_state": {"method": "r²SCAN", "program": "dft", "energy_above_hull_meV_per_atom": 0, "magnetic_order": "none"}, "notes_on_the_results": {"notes": ["Without the coupling, neither edge is a threefold level that lies clear of the other bands, so no split-off energy is given."]}, "run_times": {"this_property": ["r²SCAN+SOC single point with band energies (36 atoms, 16 k-points, with a search for the band edges over many further k-points): 46 s on 16 vCPUs (AMD EPYC)."]}}